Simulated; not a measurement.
{"series": "Sn through openings in monolayer 1T-HfS₂", "what_changes": "the opening", "about": "These values are gathered from the members' own records, and the series may have further members that aren't given here. A pair of members is compared in the methods that have both. The methods disagree on it if two put it in opposite orders, each by more than any stated margin, and it's otherwise too close to tell if one is within that margin. Signs are counted likewise. A percentage is null where the mean size is within the margin. Agreement between methods doesn't show that they're right.", "quantities": [{"quantity": "the barrier for one neutral atom to pass through, from where it lands on the upper face (0 where it falls into the opening; a low one can hide a deep trap, as it leaves out the energy to get away), in eV", "methods_and_checks": ["Plane-wave PAW DFT in our DFT code, on a neutral, free-standing sheet. r²SCAN+rVV10 (in TaS₂ and NbS₂, rev-vdW-DF2) relaxed the minima and paths, which the learned potential PET-MAD-S 1.6 proposed, and the other functionals are single points at its structures. The barriers are unchecked, as we found no measured one for a metal's passage through a known opening. Against related measurements, mostly on supported sheets or bulk crystals, r²SCAN+rVV10 missed two of our marks. Taking a top under the free atom's energy plus 0.3 eV as passable, it gave 4 of 5 reported outcomes (3 of them inferred with DFT's help), but not the only one that was blocked, Au at bilayer silica. For K on graphene it gave a binding 46% (0.46 eV) stronger, and a height just over 7% lower, than those on graphite, against marks of 25% and 7%. It met our marks on 6 bond lengths in graphene's holes (1.2% off on average; 4 are EXAFS fits of N-doped carbon powders) and on adatoms' sites and magnetism (5 of 6 right, but not Co's site). The search can miss a lower path or minimum. A second one, with other random starts and twice the effort, moved 5 of 58 random cases' barriers by over 0.1 eV: one down by 0.4 eV (53%), and four up by 8 to 14%. Another learned potential led DFT to a barrier over 0.1 eV lower in 2 of 27 (by 4 to 5%), and to such a deeper minimum in 1 of 28 (by 7% of its binding). Cells about twice as large moved 10 barriers by 0.05 eV on average (1.5% of their mean, but 45% of the smallest), and their binding energies by up to 7%, though the cases that depend most on the k-mesh weren't among them. In 4 cases VASP, on the same structures, differed by up to 0.02 eV in the barrier (at most 8%) and up to 0.13 eV in the binding energy (29% of that one)."], "members": [{"member": "no defect", "note": "In r²SCAN+rVV10 the cell's moment is 2 μB at the upper landing and 0 at the top, so the barrier assumes that the spin changes freely on the way. The finer k-mesh moved r²SCAN+rVV10's binding energy from 2.20 to 1.94 eV, so it probably depends on the cell's size too. On that mesh the guest leaves a band partly filled, which at this coverage costs an energy that a lone atom wouldn't pay.", "r²SCAN+rVV10": 4.34, "HSE06+rVV10": 4.15, "rev-vdW-DF2": 4.2, "RPBE": 4.16}, {"member": "one S vacancy in the upper face", "note": "In r²SCAN+rVV10 the cell's moment is 2 μB at the upper landing and 0 at the top, so the barrier assumes that the spin changes freely on the way.", "r²SCAN+rVV10": 3.95, "HSE06+rVV10": 3.85, "rev-vdW-DF2": 3.83, "RPBE": 3.89}, {"member": "two S vacancies, one in each face and as close as they can be", "note": "In r²SCAN+rVV10 the cell's moment is 4 μB at the upper landing and 2 at the top, so the barrier assumes that the spin changes freely on the way. In r²SCAN+rVV10 the opening holds the atom 1.3 eV more tightly than the perfect sheet does, so getting away costs more than passing. The finer k-mesh moved r²SCAN+rVV10's binding energy from 2.82 to 3.25 eV, so it probably depends on the cell's size too. On that mesh the guest leaves a band partly filled, which at this coverage costs an energy that a lone atom wouldn't pay. The finer k-mesh moved r²SCAN+rVV10's barrier from 0.65 to 0.94 eV, so it probably depends on the cell's size too. On that mesh the guest leaves a band partly filled, which at this coverage costs an energy that a lone atom wouldn't pay.", "r²SCAN+rVV10": 0.94, "HSE06+rVV10": 0.75, "rev-vdW-DF2": 0.87, "RPBE": 1.14}], "agreement": {"margin": 0.1, "all methods": {"on_each_member's_sign": {"agree": 3, "disagree": 0}, "on_each_pair's_order": {"agree": 3, "disagree": 0}}, "HSE06+rVV10 against r²SCAN+rVV10": {"on_each_member's_sign": {"agree": 3, "disagree": 0}, "on_each_pair's_order": {"agree": 3, "disagree": 0}, "mean_difference": -0.16, "mean_absolute_difference_as_percent_of_the_mean_size": 5.2, "mean_absolute_difference_in_changes_between_members_as_percent_of_their_mean_size": 2.6}, "rev-vdW-DF2 against r²SCAN+rVV10": {"on_each_member's_sign": {"agree": 3, "disagree": 0}, "on_each_pair's_order": {"agree": 3, "disagree": 0}, "mean_difference": -0.11, "mean_absolute_difference_as_percent_of_the_mean_size": 3.6, "mean_absolute_difference_in_changes_between_members_as_percent_of_their_mean_size": 2.1}, "RPBE against r²SCAN+rVV10": {"on_each_member's_sign": {"agree": 3, "disagree": 0}, "on_each_pair's_order": {"agree": 3, "disagree": 0}, "mean_difference": -0.0133, "mean_absolute_difference_as_percent_of_the_mean_size": 4.8, "mean_absolute_difference_in_changes_between_members_as_percent_of_their_mean_size": 11.2}}}, {"quantity": "the atom's binding energy in the deepest minimum that was found at the opening with the sheet's atoms in their places, from the free atom (positive where it binds), in eV", "methods_and_checks": ["Plane-wave PAW DFT in our DFT code, on a neutral, free-standing sheet. r²SCAN+rVV10 (in TaS₂ and NbS₂, rev-vdW-DF2) relaxed the minima and paths, which the learned potential PET-MAD-S 1.6 proposed, and the other functionals are single points at its structures. The barriers are unchecked, as we found no measured one for a metal's passage through a known opening. Against related measurements, mostly on supported sheets or bulk crystals, r²SCAN+rVV10 missed two of our marks. Taking a top under the free atom's energy plus 0.3 eV as passable, it gave 4 of 5 reported outcomes (3 of them inferred with DFT's help), but not the only one that was blocked, Au at bilayer silica. For K on graphene it gave a binding 46% (0.46 eV) stronger, and a height just over 7% lower, than those on graphite, against marks of 25% and 7%. It met our marks on 6 bond lengths in graphene's holes (1.2% off on average; 4 are EXAFS fits of N-doped carbon powders) and on adatoms' sites and magnetism (5 of 6 right, but not Co's site). The search can miss a lower path or minimum. A second one, with other random starts and twice the effort, moved 5 of 58 random cases' barriers by over 0.1 eV: one down by 0.4 eV (53%), and four up by 8 to 14%. Another learned potential led DFT to a barrier over 0.1 eV lower in 2 of 27 (by 4 to 5%), and to such a deeper minimum in 1 of 28 (by 7% of its binding). Cells about twice as large moved 10 barriers by 0.05 eV on average (1.5% of their mean, but 45% of the smallest), and their binding energies by up to 7%, though the cases that depend most on the k-mesh weren't among them. In 4 cases VASP, on the same structures, differed by up to 0.02 eV in the barrier (at most 8%) and up to 0.13 eV in the binding energy (29% of that one)."], "members": [{"member": "no defect", "note": "The finer k-mesh moved r²SCAN+rVV10's binding energy from 2.20 to 1.94 eV, so it probably depends on the cell's size too. On that mesh the guest leaves a band partly filled, which at this coverage costs an energy that a lone atom wouldn't pay.", "r²SCAN+rVV10": 1.94, "HSE06+rVV10": 1.88, "rev-vdW-DF2": 2.25, "RPBE": 1.6}, {"member": "one S vacancy in the upper face", "r²SCAN+rVV10": 2.97, "HSE06+rVV10": 3.1, "rev-vdW-DF2": 3.01, "RPBE": 2.36}, {"member": "two S vacancies, one in each face and as close as they can be", "note": "The finer k-mesh moved r²SCAN+rVV10's binding energy from 2.82 to 3.25 eV, so it probably depends on the cell's size too. On that mesh the guest leaves a band partly filled, which at this coverage costs an energy that a lone atom wouldn't pay. The finer k-mesh moved r²SCAN+rVV10's barrier from 0.65 to 0.94 eV, so it probably depends on the cell's size too. On that mesh the guest leaves a band partly filled, which at this coverage costs an energy that a lone atom wouldn't pay.", "r²SCAN+rVV10": 3.25, "HSE06+rVV10": 3.38, "rev-vdW-DF2": 3.01, "RPBE": 2.34}], "agreement": {"margin": 0.1, "all methods": {"on_each_member's_sign": {"agree": 3, "disagree": 0}, "on_each_pair's_order": {"disagree": 0, "too_close_to_tell": 1}}, "HSE06+rVV10 against r²SCAN+rVV10": {"on_each_member's_sign": {"agree": 3, "disagree": 0}, "on_each_pair's_order": {"agree": 3, "disagree": 0}, "mean_difference": 0.0667, "mean_absolute_difference_as_percent_of_the_mean_size": 3.9, "mean_absolute_difference_in_changes_between_members_as_percent_of_their_mean_size": 14.5}, "rev-vdW-DF2 against r²SCAN+rVV10": {"on_each_member's_sign": {"agree": 3, "disagree": 0}, "on_each_pair's_order": {"disagree": 0, "too_close_to_tell": 1}, "mean_difference": 0.0367, "mean_absolute_difference_as_percent_of_the_mean_size": 7.2, "mean_absolute_difference_in_changes_between_members_as_percent_of_their_mean_size": 42.0}, "RPBE against r²SCAN+rVV10": {"on_each_member's_sign": {"agree": 3, "disagree": 0}, "on_each_pair's_order": {"disagree": 0, "too_close_to_tell": 1}, "mean_difference": -0.62, "mean_absolute_difference_as_percent_of_the_mean_size": 22.8, "mean_absolute_difference_in_changes_between_members_as_percent_of_their_mean_size": 43.5}}}]}